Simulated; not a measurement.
{"material": "ScNiGa₂ on AlN(000-1)", "family": "contacts to nitride semiconductors", "design": {"semiconductor": "AlN", "face": "(000-1)", "contact": "ScNiGa2"}, "name": "ScNiGa₂ on AlN(000-1)", "semiconductor": "AlN", "semiconductor_face": "(000-1)", "contact": "ScNiGa2", "contact_structure": "relaxed from COD 1522446", "contact_space_group": "Cmcm", "spin": "none, so any magnetic order is left out", "terminating_element": null, "segregated_element": null, "method": "Periodic cells of alternating semiconductor and contact, each with two interfaces and its own orientation of the contact, which takes the strain. The learned potential PET-MAD chose each cell's endings and arrangement. Our DFT code then relaxed all but the semiconductor's middle in r²SCAN (PAW, 480 eV). A barrier joins r²SCAN's Fermi level to the bulk's HSE06 band edges through the electrostatic potential in that middle, with spin–orbit coupling in the valence edge. It is the named face's, and the interface energy is the mean of that face's and the opposite one's. The interface energy is against the bulk semiconductor and the strained contact, whose strain energy is the learned potential's, at the chemical potentials given, which are in the middle of any range that is left free, and against the pure element for any added atoms. That with no reservoir has each cell at the potentials that favour it least, of those that the two crystals allow. A relaxation has settled once its forces are under 0.12 eV/Å and the next step promises under 0.03 eV, or once they are under 0.35 eV/Å and two steps have gained under 0.03 eV.", "check_against_measurements": {"summary": "This method failed its comparison with measurements on such contacts. Against published electron barriers of 13 contacts on GaN and AlN, it was 1.16 eV off (root mean square), though studies of n-type and p-type layers differ by more than that among themselves. Within one study, the difference between two contacts was 1.00 eV off, which is worse than the 0.42 eV of predicting none. AlGaN₂, BN, most compounds and interface energies are unchecked. That comparison came before the search was made to favour stoichiometric faces, and a rerun of most of its cases was still worse than predicting none. The calculated gaps of GaN and AlN are 3.15 and 5.61 eV, against a measured 3.43 (Liu et al., MRS Proceedings) and 6.02 (Physical Review B 82, 075208, 2010). So these values are this method's, and aren't known to be a real contact's.", "properties": {}}, "notes": ["with one cell, the barrier is that of the arrangement found, and another search could give a different one", "on this polar face the barrier is rough, as the potential's slope in the semiconductor's middle is followed in a straight line to the face", "every interface is clean and at 0 K; the search lets the outer 3 to 4 Å of each crystal mix, which for a reactive metal can take up most or all of the contact, as that may be only 11 Å thick", "the search is short and can miss the lowest arrangement, and the barriers have no image lowering or band bending", "the k-mesh is shifted to leave out the zone's centre, so states at a band's very edge aren't sampled; a negative barrier means that the Fermi level lies in the band, and its size is rough", "VASP supplied the band edges' small steps from the k-mesh to the true extrema, and the spin–orbit shift", "in choosing the cells, any more or less N than a stoichiometric face has was priced at whichever end of the semiconductor's range of chemical potentials favours it least", "the search could add or remove outer atoms, so the element that meets the contact needn't be the one that usually ends this face"], "electron_barrier_eV": 2.61, "hole_barrier_eV": 3.0, "hse06_band_gap_eV": 5.61, "interface_energy_J_per_m2": 1.41, "interface_energy_with_no_reservoir_J_per_m2": 2.24, "values_are": "means over the cells", "cells_without_a_result": 0, "barrier_standard_error_eV": 0.27, "barrier_standard_error_is": "from the 0.27 eV by which such a contact's cells usually scatter", "chemical_potentials_against_the_elements_eV": {"Al": -1.63, "N": -1.63, "Sc": -0.93, "Ni": -0.93, "Ga": -0.46}, "cells": [{"contact_face": "(110)", "contact_strains_percent": [4.2, -3.1], "area_angstrom2": 33.4, "formula": "Al35Ga12N36Ni6Sc7", "electron_barrier_eV": 2.61, "hole_barrier_eV": 3.0, "interface_energy_J_per_m2": 1.41, "rough_electron_barrier_at_the_opposite_face_eV": 2.64, "k_mesh": [6, 4, 1], "largest_force_eV_per_angstrom": 0.116, "relaxation_settled": true, "thickest_mixed_layer_angstrom": 0.0, "contact_atoms": 25, "contact_atoms_over_3.6_angstrom_from_the_semiconductors": 14, "structure_from_the_learned_potential": {"lattice_angstrom": [[4.659, 2.69, 0.0], [-3.106, 5.38, 0.0], [1.382, -1.001, 34.181]], "species": ["Sc", "Ni", "Ga", "Ga", "Ga", "Ga", "Ni", "Sc", "Al", "Al", "Al", "N", "N", "N", "N", "Al", "Al", "Al", "Al", "N", "N", "N", "N", "Al", "Al", "Al", "Al", "N", "N", "N", "N", "Al", "Al", "Al", "Al", "N", "N", "N", "N", "Al", "Al", "Al", "Al", "N", "N", "N", "N", "Al", "Al", "Al", "Al", "N", "N", "N", "N", "Al", "Al", "Al", "Al", "N", "N", "N", "N", "Al", "Al", "Al", "Al", "N", "N", "N", "N", "Al", "Al", "Al", "Al", "N", "N", "N", "N", "Sc", "Sc", "Ni", "Ga", "Ga", "Ga", "Ga", "Ni", "Sc", "Sc", "Ni", "Ga", "Ga", "Ga", "Ga", "Ni", "Sc"], "cartesian_positions_angstrom": [[-0.774, 1.346, -14.71], [1.349, 6.166, -14.22], [1.069, 3.901, -13.405], [2.353, 1.673, -13.405], [-2.673, 5.292, -12.714], [-1.417, 3.115, -12.715], [3.019, 3.539, -11.893], [0.01, 5.386, -10.729], [1.53, 2.676, -10.193], [-3.083, 5.37, -10.158], [-1.549, 2.714, -10.161], [0.012, 3.57, -9.666], [1.544, 0.915, -9.665], [3.1, 3.583, -9.675], [1.568, 6.283, -9.642], [0.003, 3.606, -7.757], [-1.534, 6.269, -7.756], [1.534, 6.265, -7.748], [3.106, 3.586, -7.715], [0.003, -0.001, -7.189], [-1.552, 2.692, -7.189], [1.553, 2.689, -7.184], [-0.003, 5.377, -7.155], [3.108, 5.382, -5.266], [0.0, 5.379, -5.256], [0.003, -0.001, -5.267], [1.551, 2.688, -5.264], [1.555, 6.277, -4.689], [1.551, 0.897, -4.687], [3.106, 3.586, -4.696], [-0.0, 3.584, -4.687], [1.553, 6.276, -2.781], [1.553, 0.897, -2.781], [3.106, 3.586, -2.781], [0.0, 3.586, -2.781], [3.106, 5.38, -2.193], [0.0, 5.38, -2.193], [0.0, 0.0, -2.193], [1.553, 2.69, -2.193], [3.106, 5.38, -0.294], [0.0, 5.38, -0.294], [0.0, 0.0, -0.294], [1.553, 2.69, -0.294], [1.553, 6.276, 0.294], [1.553, 0.897, 0.294], [3.106, 3.586, 0.294], [0.0, 3.586, 0.294], [1.553, 6.276, 2.193], [1.553, 0.897, 2.193], [3.106, 3.586, 2.193], [0.0, 3.586, 2.193], [3.106, 5.38, 2.781], [0.0, 5.38, 2.781], [0.0, 0.0, 2.781], [1.553, 2.69, 2.781], [3.103, 5.377, 4.672], [0.001, 5.384, 4.675], [0.0, -0.0, 4.673], [1.558, 2.687, 4.675], [1.555, 6.28, 5.29], [1.548, 0.893, 5.285], [3.11, 3.586, 5.291], [-0.001, 3.585, 5.256], [0.005, 3.589, 7.123], [-1.571, 6.266, 7.176], [3.117, 3.58, 7.184], [1.553, 6.289, 7.184], [-0.002, 5.367, 7.746], [1.542, 2.693, 7.747], [-1.534, 2.7, 7.776], [4.654, 2.686, 7.846], [-0.016, 5.353, 9.61], [1.524, 2.686, 9.61], [-1.467, 2.738, 9.636], [0.003, 0.001, 9.793], [-1.51, 6.299, 10.261], [3.04, 3.589, 10.319], [1.522, 6.216, 10.319], [0.047, 3.612, 10.36], [1.916, 4.692, 11.81], [-0.579, 6.833, 12.075], [-0.208, 3.47, 12.551], [-0.404, 1.188, 13.256], [-2.282, 4.432, 13.261], [1.656, 3.076, 14.225], [0.387, 5.271, 14.229], [-1.736, 6.169, 14.888], [-1.192, 2.894, 15.314], [0.711, 7.579, 15.855], [1.283, 4.323, 16.321], [-0.888, 5.193, 16.957], [0.948, 2.008, 16.958], [3.129, 3.933, 17.918], [1.866, 6.116, 17.916], [-0.289, 7.002, 18.578], [0.319, 3.764, 19.082]]}, "structure_relaxed_in_r2scan": {"lattice_angstrom": [[4.659, 2.69, 0.0], [-3.106, 5.38, 0.0], [1.343, -1.022, 34.17]], "species": ["Sc", "Ni", "Ga", "Ga", "Ga", "Ga", "Ni", "Sc", "Al", "Al", "Al", "N", "N", "N", "N", "Al", "Al", "Al", "Al", "N", "N", "N", "N", "Al", "Al", "Al", "Al", "N", "N", "N", "N", "Al", "Al", "Al", "Al", "N", "N", "N", "N", "Al", "Al", "Al", "Al", "N", "N", "N", "N", "Al", "Al", "Al", "Al", "N", "N", "N", "N", "Al", "Al", "Al", "Al", "N", "N", "N", "N", "Al", "Al", "Al", "Al", "N", "N", "N", "N", "Al", "Al", "Al", "Al", "N", "N", "N", "N", "Sc", "Sc", "Ni", "Ga", "Ga", "Ga", "Ga", "Ni", "Sc", "Sc", "Ni", "Ga", "Ga", "Ga", "Ga", "Ni", "Sc"], "cartesian_positions_angstrom": [[-0.743, 1.364, -14.677], [1.358, 6.167, -14.205], [1.084, 3.912, -13.389], [2.374, 1.676, -13.389], [-2.651, 5.286, -12.693], [-1.409, 3.132, -12.694], [3.026, 3.542, -11.919], [-0.003, 5.378, -10.748], [1.534, 2.679, -10.237], [-3.089, 5.365, -10.185], [-1.557, 2.712, -10.185], [0.01, 3.561, -9.666], [1.536, 0.919, -9.666], [3.098, 3.582, -9.658], [1.558, 6.28, -9.638], [0.004, 3.601, -7.775], [-1.538, 6.272, -7.774], [1.532, 6.264, -7.762], [3.104, 3.586, -7.739], [0.002, -0.0, -7.18], [-1.552, 2.692, -7.18], [1.553, 2.69, -7.173], [-0.006, 5.376, -7.152], [3.106, 5.382, -5.274], [-0.003, 5.378, -5.264], [0.002, -0.001, -5.274], [1.55, 2.688, -5.271], [1.553, 6.276, -4.682], [1.55, 0.897, -4.679], [3.105, 3.586, -4.686], [-0.002, 3.584, -4.679], [1.553, 6.276, -2.781], [1.553, 0.897, -2.781], [3.106, 3.586, -2.781], [0.0, 3.586, -2.781], [3.106, 5.38, -2.193], [0.0, 5.38, -2.193], [0.0, 0.0, -2.193], [1.553, 2.69, -2.193], [3.106, 5.38, -0.294], [0.0, 5.38, -0.294], [0.0, 0.0, -0.294], [1.553, 2.69, -0.294], [1.553, 6.276, 0.294], [1.553, 0.897, 0.294], [3.106, 3.586, 0.294], [0.0, 3.586, 0.294], [1.553, 6.276, 2.193], [1.553, 0.897, 2.193], [3.106, 3.586, 2.193], [0.0, 3.586, 2.193], [3.106, 5.38, 2.781], [0.0, 5.38, 2.781], [0.0, 0.0, 2.781], [1.553, 2.69, 2.781], [3.103, 5.378, 4.68], [-0.001, 5.384, 4.683], [0.0, 0.0, 4.679], [1.557, 2.686, 4.683], [1.554, 6.28, 5.281], [1.547, 0.893, 5.277], [3.11, 3.585, 5.281], [-0.001, 3.586, 5.25], [0.005, 3.589, 7.133], [-1.569, 6.267, 7.184], [3.119, 3.578, 7.19], [1.552, 6.291, 7.19], [-0.0, 5.37, 7.728], [1.545, 2.694, 7.728], [-1.539, 2.698, 7.753], [4.657, 2.688, 7.83], [-0.013, 5.352, 9.611], [1.523, 2.691, 9.611], [-1.475, 2.734, 9.629], [0.009, 0.005, 9.806], [-1.502, 6.305, 10.239], [3.042, 3.591, 10.286], [1.525, 6.218, 10.287], [0.038, 3.608, 10.299], [1.937, 4.704, 11.828], [-0.558, 6.848, 12.074], [-0.194, 3.474, 12.538], [-0.4, 1.178, 13.27], [-2.286, 4.442, 13.272], [1.656, 3.074, 14.223], [0.386, 5.274, 14.225], [-1.727, 6.174, 14.908], [-1.195, 2.894, 15.319], [0.701, 7.576, 15.852], [1.273, 4.318, 16.328], [-0.898, 5.184, 16.978], [0.935, 2.006, 16.979], [3.124, 3.931, 17.922], [1.862, 6.116, 17.92], [-0.291, 7.002, 18.569], [0.314, 3.764, 19.097]]}}], "notes_on_the_results": {"notes": ["the search could add or remove atoms at the chemical potentials given, as if from a reservoir, and the interface energy includes what that gained; had the two crystals been their only source, with pure elements left over, the same cells would give 2.24 J/m², or less if those elements reacted in turn"]}, "run_times": ["structure search with the learned potential PET-MAD (96 atoms): 713 s on 16 vCPUs (AMD EPYC).", "r²SCAN relaxation in our DFT code (96 atoms): 112 s on 16 vCPUs (Intel Xeon).", "r²SCAN single point in our DFT code (96 atoms): 747 s on 16 vCPUs (Intel Xeon)."]}